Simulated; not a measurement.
{"property": "hyperfine couplings of a paramagnetic defect, as ESR and ENDOR would see them", "host": "wurtzite AlN", "formula": "AlN", "defect": "Si on a site of Al next to a vacancy of Al", "symbol": "Si_Al–v_Al", "charge": -1, "spin_S": "1/2", "method": "Every coupling is calculated by DFT, and not measured, in the plane-wave PAW program VASP 6.6.1 (a patched build), with the tensors as in Szász, Hornos, Marsman and Gali (Phys. Rev. B 88, 075202). Each is under its method's name: the screened hybrid HSE06; DD-PBE0, an unscreened hybrid with a share of 1/ε∞ = 0.236 of exact exchange (with ε∞ from r²SCAN in our DFT code); the meta-GGA r²SCAN; or the GGA PBEsol. With less exact exchange a trapped carrier tends to spread further. The cell has 160 sites, on r²SCAN's lattice from our DFT code, with the Γ point alone, a cutoff of 400 eV and the PAW files Al_GW, N and Si_GW. The starting structure and the spin came from an earlier search over sites, shapes and spins, in r²SCAN and HSE06 in our DFT code. HSE06 relaxed it at that spin, aiming at forces under 0.05 eV/Å. Each method was then made self-consistent at that one structure and spin, from HSE06's orbitals. To show the one k-point's error, which is probably smaller in the hybrids, PBEsol was also run on a 2×2×2 Monkhorst–Pack mesh. The contact term includes VASP's perturbative term for the core's polarisation at N, which VASP finds with a GGA's potential in every method. It leaves out the frozen core's polarisation at Al and Si. The calculation is scalar-relativistic, with no spin–orbit coupling, and so has no g shift and no orbital term. It has no vibrations either. Nuclear spins, moments and abundances are from EasySpin's table, after Stone (IAEA INDC(NDS)-0658 and 0650).", "lab_check": "For nuclei other than transition-metal guests' own, the method passed its check against 73 measured couplings of 45 centres: HSE06's median error in a coupling's size was 7%, with 65 within 30%. DD-PBE0's was 7%, r²SCAN's 10% and PBEsol's 19%. HSE06's median error in 16 measured quadrupole couplings' sizes was 8%, and 58 of 71 centres had the point group of their source's model. Signs weren't checked, and many of the measured values were read from abstracts or from others' tables. Another 8 measured centres have no finished calculation.", "known_error": "In tests in HSE06 on a few centres, the largest coupling of the atom with the most spin changed by up to 7% in a cell twice as large (5 centres, in SiC, AlN, Si₃N₄ and HfO₂), by up to 3% with a higher cutoff and finer grids (9 centres), and by under 1% when relaxed further (10). In the first two of those tests, weaker couplings changed by up to 11% and 6%. All of those were at the Γ point. For five more centres in smaller cells of InGaZnO₄, In₂O₃ and ZnO, three of them at a mean-value point, the higher cutoff and finer grids changed none by over 4%. In narrower gaps the spin reaches further, and the errors are larger: for Se⁺ in Si, in PBEsol, 512 sites on a mesh changed the nearest Si's coupling by about 20%, and a weaker one by over a factor of two. Each PAW file was tested on a few small radicals or free ions, against all-electron X2C in PySCF in the same functional, with the coupling's operator by our own code. Each isotope below has VASP's error in a for the worst test with s-like spin, and for the worst with pure p or d spin, whose a comes from polarisation alone, where there was such a test. Those errors are percentages of the all-electron HSE06 value, and a positive one lies on the side away from zero. With p or d spin, much of r²SCAN's and PBEsol's difference from HSE06 in a is this error in the core's treatment, so b and the atoms' spins compare the functionals more fairly. The field gradients weren't tested in that way. Quadrupole couplings of B, Zn, Ga, Ge and In may be somewhat off. Searching 61 defects again, with three times the random moves, found a lower state at 7 of their 183 stable charges (4%).", "definitions": "Couplings are for H = S·A·I, with the state's whole spin S, and include the sign of the isotope's magnetic moment. The isotropic part a is the contact term. The axial part b is half of the dipolar principal value of largest size, so an axial tensor has a + 2b along its axis and a − b across it. At g = 2, 28.0 MHz splits a line by 1 mT. Vzz is the electric field gradient's principal value of largest size, and η is |Vxx − Vyy|/|Vzz|. In the methods other than HSE06, b and Vzz are from the principal values whose axes lie nearest to HSE06's. An atom's spin is the net spin, in electrons, of all the space that is nearer to it than to any other atom, so a vacancy's is shared among its neighbours. The parts by angular momentum are those within its PAW sphere, which misses much of a diffuse orbital and can take in some of a neighbour's. Places are in Å from the defect's middle. They and the axes are in the Cartesian frame of the primitive cell below. A small v is a vacancy.", "notes": ["The quadrupole coupling of Al may be somewhat too small, through its PAW file."], "structure_in_HSE06": {"in_words": "One Si lies on a 4-fold site of Al, with 4 N at 1.68 to 1.81 Å. A 4-fold site of Al is empty, 3.10 Å from the Si.", "atoms_as_element_x_y_z_spin": ["Si -0.79 1.34 0.00 0.00", "N -0.94 -0.23 -0.61 0.00", "N 0.68 2.21 -0.55 0.00", "N -0.77 1.37 1.79 0.00", "N -2.25 2.26 -0.54 0.00", "N 2.49 -0.38 -0.63 0.03", "N 0.80 -3.39 -0.67 0.83", "N 0.79 -1.36 2.20 0.03"]}, "spin_on_all_atoms_by_element": {"HSE06": {"Al": 0.01, "N": 0.99, "Si": 0.0}, "DD-PBE0": {"Al": 0.01, "N": 0.99, "Si": 0.0}, "r²SCAN": {"Al": 0.01, "N": 0.99, "Si": 0.0}, "PBEsol": {"Al": 0.03, "N": 0.97, "Si": 0.0}, "PBEsol on the mesh": {"Al": 0.03, "N": 0.97, "Si": 0.0}}, "isotopes": {"²⁹Si": {"I": "1/2", "γ/2π_MHz/T": -8.465, "natural_abundance_percent": 4.6832, "tests_on_radicals": {"with s-like spin": {"all_electron_a_in_HSE06_MHz": -416, "VASP's_error_percent": {"HSE06": 1, "r²SCAN": -5, "PBEsol": 2}}, "with pure p spin": {"all_electron_a_in_HSE06_MHz": -145, "VASP's_error_percent": {"HSE06": 3, "r²SCAN": -15, "PBEsol": 8}}, "VASP's_error_in_b_in_HSE06_percent": -1}}, "¹⁴N": {"I": "1", "γ/2π_MHz/T": 3.078, "Q_barn": 0.02044, "natural_abundance_percent": 99.632, "tests_on_radicals": {"with s-like spin": {"all_electron_a_in_HSE06_MHz": 127, "VASP's_error_percent": {"HSE06": 2, "r²SCAN": 13, "PBEsol": 5}}, "with pure p spin": {"all_electron_a_in_HSE06_MHz": 26.2, "VASP's_error_percent": {"HSE06": 6, "r²SCAN": 67, "PBEsol": 22}}, "VASP's_error_in_b_in_HSE06_percent": 3}}, "²⁷Al": {"I": "5/2", "γ/2π_MHz/T": 11.103, "Q_barn": 0.1466, "natural_abundance_percent": 100.0, "tests_on_radicals": {"with s-like spin": {"all_electron_a_in_HSE06_MHz": 640, "VASP's_error_percent": {"HSE06": -1, "r²SCAN": -5, "PBEsol": 0}}, "with pure p spin": {"all_electron_a_in_HSE06_MHz": -118, "VASP's_error_percent": {"HSE06": 4, "r²SCAN": 11, "PBEsol": -4}}, "VASP's_error_in_b_in_HSE06_percent": 0}}}, "about_the_shells": "No symmetry was imposed on the runs. The approximate point group has those of the crystal's operations that keep the nearby atoms within 0.07 Å (0.2 Å in a flexible network, if its bonds match), and the main spins and their couplings within 15%, in HSE06 or on a mesh if one was run. Spins and tensors are averaged over it, since the supercell and its k-point often have less symmetry than the defect. Where they split like nuclei by more than that, the group found is too low. A shell is the nuclei of one element that lie about as far from the defect's middle and whose principal values match within about 5% of the largest, by symmetry or by chance. Its values are their mean, and its place, neighbours and axis are those of one of them. Only the defect's own atoms, those with the most spin and the most strongly coupled are given, and none that lies nearly as close to the defect's image in the next cell. The values are for one frozen structure, whose spin can be gathered on fewer atoms than ESR finds. A real centre that hops or tunnels between like distortions shows their average, and one on another of the host's sites may differ.", "approximate_point_group": "C1", "shells": [{"nucleus": "²⁹Si", "count": 1, "role": "the defect's own", "place_Å": "-0.79 1.34 0.00", "from_the_nearest_atom_with_the_most_spin_Å": 5.02, "neighbours": "4 N at 1.68 to 1.81 Å", "spin_on_each_atom": {"HSE06": 0.0, "DD-PBE0": 0.0, "r²SCAN": 0.0, "PBEsol": 0.0, "PBEsol on the mesh": 0.0}, "isotropic_a_MHz": {"HSE06": -0.36, "DD-PBE0": -0.37, "r²SCAN": -0.59, "PBEsol": -0.49, "PBEsol on the mesh": -0.59}, "axial_b_MHz": {"HSE06": -0.15, "DD-PBE0": -0.15, "r²SCAN": -0.15, "PBEsol": -0.16, "PBEsol on the mesh": -0.15}, "principal_values_in_HSE06_MHz": [-0.66, -0.24, -0.18], "axis_of_b_in_HSE06": "-0.13 0.97 0.21"}, {"nucleus": "¹⁴N", "count": 1, "role": "the one with the most spin in HSE06", "place_Å": "0.80 -3.39 -0.67", "neighbours": "3 Al at 1.87 to 1.88 Å", "spin_on_each_atom": {"HSE06": 0.83, "DD-PBE0": 0.827, "r²SCAN": 0.77, "PBEsol": 0.613, "PBEsol on the mesh": 0.62}, "spin_in_its_sphere_in_HSE06": {"s": 0.021, "p": 0.518}, "isotropic_a_MHz": {"HSE06": 29.4, "DD-PBE0": 29.0, "r²SCAN": 50.0, "PBEsol": 18.8, "PBEsol on the mesh": 19.3}, "core's_part_of_a_in_HSE06_MHz": -37.0, "axial_b_MHz": {"HSE06": 37.4, "DD-PBE0": 37.4, "r²SCAN": 35.4, "PBEsol": 27.5, "PBEsol on the mesh": 27.8}, "principal_values_in_HSE06_MHz": [104, -8.09, -7.97], "axis_of_b_in_HSE06": "0.02 0.94 0.33", "quadrupole_coupling_eQVzz/h_MHz": {"HSE06": 5.51, "DD-PBE0": 5.51, "r²SCAN": 5.09, "PBEsol": 3.84, "PBEsol on the mesh": 3.88}, "η_in_HSE06": 0.04}, {"nucleus": "²⁷Al", "count": 1, "place_Å": "2.40 -4.03 0.04", "from_the_nearest_atom_with_the_most_spin_Å": 1.87, "neighbours": "4 N at 1.87 to 1.90 Å", "spin_on_each_atom": {"HSE06": 0.0, "DD-PBE0": 0.0, "r²SCAN": -0.003, "PBEsol": 0.0, "PBEsol on the mesh": 0.0}, "spin_in_its_sphere_in_HSE06": {"s": -0.003, "p": -0.005, "d": 0.004}, "isotropic_a_MHz": {"HSE06": -29.1, "DD-PBE0": -29.0, "r²SCAN": -28.8, "PBEsol": -21.4, "PBEsol on the mesh": -21.6}, "axial_b_MHz": {"HSE06": 1.06, "DD-PBE0": 1.06, "r²SCAN": 0.77, "PBEsol": 0.71, "PBEsol on the mesh": 0.73}, "principal_values_in_HSE06_MHz": [-30.5, -30.0, -27.0], "axis_of_b_in_HSE06": "0.88 -0.05 0.47", "quadrupole_coupling_eQVzz/h_MHz": {"HSE06": 4.07, "DD-PBE0": 4.07, "r²SCAN": 3.89, "PBEsol": 3.92, "PBEsol on the mesh": 3.86}, "η_in_HSE06": 0.73}, {"nucleus": "²⁷Al", "count": 1, "place_Å": "-0.81 -4.03 0.04", "from_the_nearest_atom_with_the_most_spin_Å": 1.87, "neighbours": "4 N at 1.87 to 1.90 Å", "spin_on_each_atom": {"HSE06": 0.002, "DD-PBE0": 0.002, "r²SCAN": -0.001, "PBEsol": 0.003, "PBEsol on the mesh": 0.003}, "spin_in_its_sphere_in_HSE06": {"s": -0.003, "p": -0.005, "d": 0.005}, "isotropic_a_MHz": {"HSE06": -28.5, "DD-PBE0": -28.3, "r²SCAN": -28.1, "PBEsol": -20.5, "PBEsol on the mesh": -20.5}, "axial_b_MHz": {"HSE06": 1.28, "DD-PBE0": 1.29, "r²SCAN": 1.04, "PBEsol": 1.05, "PBEsol on the mesh": 1.05}, "principal_values_in_HSE06_MHz": [-30.1, -29.5, -26.0], "axis_of_b_in_HSE06": "0.87 0.04 -0.50", "quadrupole_coupling_eQVzz/h_MHz": {"HSE06": 3.7, "DD-PBE0": 3.7, "r²SCAN": 3.53, "PBEsol": 3.58, "PBEsol on the mesh": 3.53}, "η_in_HSE06": 0.6}, {"nucleus": "²⁷Al", "count": 1, "place_Å": "0.79 -3.11 -2.54", "from_the_nearest_atom_with_the_most_spin_Å": 1.88, "neighbours": "4 N at 1.86 to 1.89 Å", "spin_on_each_atom": {"HSE06": 0.003, "DD-PBE0": 0.003, "r²SCAN": 0.001, "PBEsol": 0.005, "PBEsol on the mesh": 0.005}, "spin_in_its_sphere_in_HSE06": {"s": -0.003, "p": -0.005, "d": 0.005}, "isotropic_a_MHz": {"HSE06": -25.9, "DD-PBE0": -25.7, "r²SCAN": -25.6, "PBEsol": -18.5, "PBEsol on the mesh": -18.8}, "axial_b_MHz": {"HSE06": 1.35, "DD-PBE0": 1.35, "r²SCAN": 1.14, "PBEsol": 1.07, "PBEsol on the mesh": 1.08}, "principal_values_in_HSE06_MHz": [-27.5, -27.0, -23.2], "axis_of_b_in_HSE06": "0.00 -0.55 0.84", "quadrupole_coupling_eQVzz/h_MHz": {"HSE06": -4.41, "DD-PBE0": -4.41, "r²SCAN": -4.19, "PBEsol": -4.13, "PBEsol on the mesh": -4.14}, "η_in_HSE06": 0.89}, {"nucleus": "¹⁴N", "count": 1, "place_Å": "-0.77 -5.82 -0.59", "from_the_nearest_atom_with_the_most_spin_Å": 2.9, "neighbours": "4 Al at 1.89 to 1.90 Å", "spin_on_each_atom": {"HSE06": 0.033, "DD-PBE0": 0.033, "r²SCAN": 0.035, "PBEsol": 0.036, "PBEsol on the mesh": 0.036}, "spin_in_its_sphere_in_HSE06": {"s": 0.002, "p": 0.024}, "isotropic_a_MHz": {"HSE06": 4.24, "DD-PBE0": 4.19, "r²SCAN": 4.83, "PBEsol": 3.07, "PBEsol on the mesh": 3.26}, "core's_part_of_a_in_HSE06_MHz": -1.73, "axial_b_MHz": {"HSE06": 1.92, "DD-PBE0": 1.93, "r²SCAN": 2.05, "PBEsol": 1.93, "PBEsol on the mesh": 1.93}, "principal_values_in_HSE06_MHz": [8.09, 2.31, 2.31], "axis_of_b_in_HSE06": "0.56 0.83 -0.03", "quadrupole_coupling_eQVzz/h_MHz": {"HSE06": 0.07, "DD-PBE0": 0.07, "r²SCAN": 0.07, "PBEsol": 0.06, "PBEsol on the mesh": 0.05}}, {"nucleus": "¹⁴N", "count": 1, "place_Å": "2.35 -5.82 -0.59", "from_the_nearest_atom_with_the_most_spin_Å": 2.9, "neighbours": "4 Al at 1.88 to 1.90 Å", "spin_on_each_atom": {"HSE06": 0.031, "DD-PBE0": 0.032, "r²SCAN": 0.033, "PBEsol": 0.033, "PBEsol on the mesh": 0.032}, "spin_in_its_sphere_in_HSE06": {"s": 0.002, "p": 0.023}, "isotropic_a_MHz": {"HSE06": 3.98, "DD-PBE0": 3.94, "r²SCAN": 4.43, "PBEsol": 2.66, "PBEsol on the mesh": 2.73}, "core's_part_of_a_in_HSE06_MHz": -1.67, "axial_b_MHz": {"HSE06": 1.87, "DD-PBE0": 1.88, "r²SCAN": 1.96, "PBEsol": 1.79, "PBEsol on the mesh": 1.75}, "principal_values_in_HSE06_MHz": [7.72, 2.12, 2.11], "axis_of_b_in_HSE06": "-0.54 0.84 -0.03", "quadrupole_coupling_eQVzz/h_MHz": {"HSE06": -0.07, "DD-PBE0": -0.07, "r²SCAN": -0.06, "PBEsol": -0.08, "PBEsol on the mesh": -0.05}}, {"nucleus": "²⁷Al", "count": 1, "place_Å": "-2.32 -6.72 -0.01", "from_the_nearest_atom_with_the_most_spin_Å": 4.62, "neighbours": "4 N at 1.89 to 1.90 Å", "spin_on_each_atom": {"HSE06": 0.004, "DD-PBE0": 0.004, "r²SCAN": 0.004, "PBEsol": 0.004, "PBEsol on the mesh": 0.004}, "spin_in_its_sphere_in_HSE06": {"s": 0.001, "p": 0.002, "d": 0.001}, "isotropic_a_MHz": {"HSE06": 5.34, "DD-PBE0": 5.5, "r²SCAN": 6.12, "PBEsol": 6.16, "PBEsol on the mesh": 5.59}, "axial_b_MHz": {"HSE06": 1.07, "DD-PBE0": 1.08, "r²SCAN": 1.14, "PBEsol": 1.12, "PBEsol on the mesh": 1.11}, "principal_values_in_HSE06_MHz": [7.49, 4.28, 4.26], "axis_of_b_in_HSE06": "0.82 0.45 -0.34", "quadrupole_coupling_eQVzz/h_MHz": {"HSE06": 1.7, "DD-PBE0": 1.7, "r²SCAN": 1.69, "PBEsol": 1.72, "PBEsol on the mesh": 1.71}, "η_in_HSE06": 0.34}], "agreement_between_methods": {"about": "Each is against HSE06. The overlap is 1 − Σ|s − s′|/Σ(|s| + |s′|) over all atoms, and is 1 where their spins are the same. The counts and the mean are over the shells above that have a principal value of 5 MHz or more in HSE06, and the mean is of the changes' sizes, in the principal value whose axis lies nearest to that of HSE06's largest. DD-PBE0 has nearly HSE06's share of exact exchange in this host, so their agreement is little test.", "DD-PBE0": {"overlap_of_the_atoms'_spins": 1.0, "shells_with_the_same_sign_of_a": "7 of 7", "same_strongest_shell": true, "mean_change_in_the_largest_principal_value_percent": 1}, "r²SCAN": {"overlap_of_the_atoms'_spins": 0.93, "shells_with_the_same_sign_of_a": "7 of 7", "same_strongest_shell": true, "mean_change_in_the_largest_principal_value_percent": 7}, "PBEsol": {"overlap_of_the_atoms'_spins": 0.78, "shells_with_the_same_sign_of_a": "7 of 7", "same_strongest_shell": true, "mean_change_in_the_largest_principal_value_percent": 23}}, "host_crystal": {"space_group": "P6_3mc", "primitive_cell_Å": ["3.1071 0.0000 0.0000", "-1.5536 2.6908 0.0000", "0.0000 0.0000 4.9789"], "supercell_matrix": [[-4, 0, 0], [1, -2, 2], [2, 5, 0]], "nearest_image_Å": 12.4}, "run_times": ["a rough start in PBEsol or PBEsol+U, an HSE06 relaxation, and the couplings in HSE06 and then in the three other methods, and in PBEsol on a mesh, in VASP (159 atoms): 3,022 s on 16 vCPUs (AMD EPYC)."]}